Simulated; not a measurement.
{"what": "The passage of one K atom through graphene with a four-atom hole (one C and its three neighbours).", "series": ["Metals through graphene with a four-atom hole (one C and its three neighbours) (the metal changes)", "K through openings in graphene (the opening changes)"], "method": "Plane-wave PAW DFT in our DFT code, with a smooth cutoff about 390 eV, Gaussian smearing of 0.05 eV, a dipole correction and a search for lower electronic states at each minimum and top. Structures, and every value that names no other method, are from r²SCAN+rVV10 on a shifted 2×2 k-mesh, at its own lattice constant. The values of HSE06+rVV10, rev-vdW-DF2, RPBE are single points at those structures, and not their own minima or saddles. HSE06's rVV10 has our DFT code's own fitted damping. RPBE has no dispersion. Each value under energies includes the change that r²SCAN+rVV10 gave on a shifted 4×4 k-mesh. The periodic cell is neutral, with one guest, and the sheet free-standing, with no substrate, metal film or field. Energies are static, with no zero-point or thermal terms, and with collinear spin and no spin–orbit coupling.", "search": "The learned potential PET-MAD-S 1.6 proposed the structures: it dropped the atom on up to ten spots of each face (or of one, where they're alike) and put it at 16 random places in the sheet, all within 3.0 Å of the defect's middle, and relaxed 7 ways through, of which 1 had its minima relaxed in DFT. The minima and tops given here were then relaxed in r²SCAN+rVV10, with every atom free and the cell fixed, the tops by a climbing elastic band. The atom was also dropped into the widest channel in r²SCAN+rVV10 itself. The path is the lowest over all those hops, which may be joined through copies by symmetry. Hops that looked far lower than the highest weren't climbed. No path was tried on which the atom stays behind in place of one of the sheet's, so a lower route may exist.", "lab_check": "The barriers are unchecked, as we found no measured one for a metal's passage through a known opening. Against related measurements, mostly on supported sheets or bulk crystals, r²SCAN+rVV10 missed two of our marks. Taking a top under the free atom's energy plus 0.3 eV as passable, it gave 4 of 5 reported outcomes (3 of them inferred with DFT's help), but not the only one that was blocked, Au at bilayer silica. For K on graphene it gave a binding 46% (0.46 eV) stronger, and a height just over 7% lower, than those on graphite, against marks of 25% and 7%. It met our marks on 6 bond lengths in graphene's holes (1.2% off on average; 4 are EXAFS fits of N-doped carbon powders) and on adatoms' sites and magnetism (5 of 6 right, but not Co's site).", "known_errors": "The search can miss a lower path or minimum. A second one, with other random starts and twice the effort, moved 5 of 58 random cases' barriers by over 0.1 eV: one down by 0.4 eV (53%), and four up by 8 to 14%. Another learned potential led DFT to a barrier over 0.1 eV lower in 2 of 27 (by 4 to 5%), and to such a deeper minimum in 1 of 28 (by 7% of its binding). Cells about twice as large moved 10 barriers by 0.05 eV on average (1.5% of their mean, but 45% of the smallest), and their binding energies by up to 7%, though the cases that depend most on the k-mesh weren't among them. In 4 cases VASP, on the same structures, differed by up to 0.02 eV in the barrier (at most 8%) and up to 0.13 eV in the binding energy (29% of that one).", "definitions": "A minimum counts if the guest has pulled none of the sheet's atoms from its place and lies within 3.8 Å of the defect's axis, or else only where no other was found. A landing is the lowest such one that an atom dropped from that side relaxed into, which can lie within the sheet, or at which the proposed paths stopped at over 0.5 Å from the middle on that side, if the way from there has the same top. A barrier is the path's top over that landing, so it leaves out the energy to get away again afterwards. The binding energy is the free atom's and the empty sheet's, less that of the deepest minimum that counts, which needn't lie on the path. A height is over the sheet's middle plane, as that lies about the atom. The solid metal is bcc K.", "empty_sheet": {"cell": "C68", "unstrained_lattice_constant_A": 2.455, "faces_are_alike": true, "widest_straight_channel_radius_to_the_nuclei_A": 2.25, "buckling_A": 0.0, "cell_moment_muB": {"r²SCAN+rVV10": 1.0, "HSE06+rVV10": 1.0, "rev-vdW-DF2": 0.0, "RPBE": 0.0}, "about_the_moments": "On the finer k-mesh r²SCAN+rVV10 gives the cell 1.23 μB, so these moments, and the splitting of any levels, come partly from the coarser one.", "work_function_of_the_upper_face_eV": 4.83, "about": "This is the lowest form that was found from starts near the plain cut. One whose atoms have hopped to other sites could be lower.", "largest_move_as_the_opening_relaxed_A": 0.43}, "free_atom_moment_muB": {"r²SCAN+rVV10": 1.0, "HSE06+rVV10": 1.0, "rev-vdW-DF2": 1.0, "RPBE": 1.0}, "energies": {"barrier_from_above_eV": {"r²SCAN+rVV10": 3.09, "HSE06+rVV10": 3.17, "rev-vdW-DF2": 3.19, "RPBE": 3.73}, "binding_energy_eV": {"r²SCAN+rVV10": 3.09, "HSE06+rVV10": 3.07, "rev-vdW-DF2": 2.8, "RPBE": 2.4}, "top_over_the_free_atom_eV": {"r²SCAN+rVV10": 0.0, "HSE06+rVV10": 0.1, "rev-vdW-DF2": 0.39, "RPBE": 1.34}, "deepest_minimum_over_the_solid_metal_eV": {"r²SCAN+rVV10": -2.17}, "top_over_the_solid_metal_eV": {"r²SCAN+rVV10": 0.92}, "deepest_minimum_over_an_adatom_on_the_perfect_sheet_eV": {"r²SCAN+rVV10": -1.64, "HSE06+rVV10": -1.73, "rev-vdW-DF2": -1.55, "RPBE": -1.51}, "top_over_an_adatom_on_the_perfect_sheet_eV": {"r²SCAN+rVV10": 1.45, "HSE06+rVV10": 1.44, "rev-vdW-DF2": 1.63, "RPBE": 2.22}}, "agreement": {"barrier_from_above": "The 4 functionals span 0.64 eV (21% of r²SCAN+rVV10's value), and agree on the sign.", "binding_energy": "The 4 functionals span 0.69 eV (22% of r²SCAN+rVV10's value), and agree on the sign.", "top_over_the_free_atom": "The 4 functionals span 1.34 eV, and agree on the sign."}, "rates": {"about": "log₁₀ of the passages a second of an atom at the upper landing, by Arrhenius's law with an assumed, and not calculated, attempt frequency of 10¹³ per second. It leaves out getting away on the far side, and the atom's leaving by easier ways.", "at_100_C": {"r²SCAN+rVV10": -28.7, "HSE06+rVV10": -29.8, "rev-vdW-DF2": -30.1, "RPBE": -37.4, "spread_in_decades": 8.6}, "at_400_C": {"r²SCAN+rVV10": -10.1, "HSE06+rVV10": -10.7, "rev-vdW-DF2": -10.9, "RPBE": -14.9, "spread_in_decades": 4.8}}, "landing_from_above": {"height_A": 2.0, "nearest_neighbours_A": {"C": [3.01, 3.01, 3.01, 3.02, 3.02, 3.02, 3.13, 3.13, 3.14]}, "guest_hirshfeld_moment_muB": 0.0, "guest_bader_charge_e": 0.89, "largest_move_of_a_sheet_atom_A": 0.02, "cell_moment_muB": {"r²SCAN+rVV10": 0.0, "HSE06+rVV10": 0.0, "rev-vdW-DF2": 0.0, "RPBE": 0.0}, "work_function_of_the_upper_face_eV": 3.88}, "top_of_the_path": {"height_A": -0.0, "nearest_neighbours_A": {"C": [2.39, 2.39, 2.39, 2.39, 2.4, 2.4, 2.56, 2.56, 2.57]}, "guest_hirshfeld_moment_muB": 0.01, "guest_bader_charge_e": 0.76, "largest_move_of_a_sheet_atom_A": 0.18, "cell_moment_muB": {"r²SCAN+rVV10": 0.93, "HSE06+rVV10": 1.0, "rev-vdW-DF2": 0.0, "RPBE": 0.0}, "about_the_moments": "On the finer k-mesh r²SCAN+rVV10 gives the cell 0.0 μB, so these moments, and the splitting of any levels, come partly from the coarser one.", "work_function_of_the_upper_face_eV": 4.61, "energy_of_bending_the_sheet_alone_eV": 0.73}, "path": {"about": "From above to below, in r²SCAN+rVV10, without the finer mesh. Energies count from the landing from above, and the images' include the smearing's entropy.", "steps": [{"minimum_eV": 0.0, "height_A": 2.0, "nearest_neighbours_A": {"C": [3.01, 3.01, 3.01, 3.02, 3.02, 3.02, 3.13, 3.13, 3.14]}}, {"hop": "climbed", "top_eV": 3.1, "images_height_A": [2.0, 1.47, 0.81, -0.0, -0.69, -1.48, -2.0], "images_eV": [0.02, 0.42, 1.87, 3.1, 2.17, 0.4, 0.02], "images_cell_moment_muB": [0, 0, 0, 0, 0, 0, 0]}, {"minimum_eV": 0.0, "height_A": -2.0, "nearest_neighbours_A": {"C": [3.01, 3.01, 3.01, 3.02, 3.02, 3.02, 3.13, 3.13, 3.14]}}], "crosses_this_far_from_the_axis_A": 0.0}, "structures": {"about": "Cartesian positions in Å, from r²SCAN+rVV10, of the guest and of 24 of the sheet's atoms about its way.", "cell": [[14.728, 0.0, 0.0], [-7.364, 12.755, 0.0], [0.0, 0.0, 14.0]], "empty": ["C -0.87 2.08 0.00", "C -2.41 4.20 0.00", "C -1.16 3.49 0.00", "C 1.37 -1.79 0.00", "C 2.44 -2.75 0.00", "C 2.23 -0.29 0.00", "C 3.61 -0.74 0.00", "C 0.87 2.08 0.00", "C 2.08 1.20 0.00", "C 0.00 4.28 0.00", "C 1.16 3.49 0.00", "C 3.71 -2.14 0.00", "C 3.50 2.02 0.00", "C 2.41 4.20 0.00", "C -4.84 -0.02 0.00", "C -3.61 -0.74 0.00", "C -3.71 -2.14 0.00", "C -2.44 -2.76 0.00", "C -2.24 -0.28 0.00", "C -3.50 2.02 0.00", "C -2.09 1.21 0.00", "C 0.00 -4.04 0.00", "C -1.37 -1.79 0.00", "C 0.00 -2.41 0.00"], "landing_from_above": ["K 0.00 0.00 1.99", "C -0.87 2.08 -0.01", "C -2.41 4.21 0.00", "C -1.16 3.50 0.00", "C 1.38 -1.77 -0.01", "C 2.46 -2.75 0.00", "C 2.22 -0.31 -0.01", "C 3.61 -0.75 0.00", "C 0.87 2.08 -0.01", "C 2.08 1.20 -0.02", "C 0.00 4.29 0.00", "C 1.16 3.50 0.00", "C 3.71 -2.14 0.00", "C 3.49 2.02 -0.01", "C 2.40 4.20 0.00", "C -4.85 -0.02 0.00", "C -3.61 -0.74 0.00", "C -3.71 -2.14 0.00", "C -2.45 -2.76 0.00", "C -2.24 -0.29 -0.01", "C -3.50 2.02 0.00", "C -2.10 1.21 -0.01", "C 0.00 -4.03 0.00", "C -1.37 -1.79 -0.01", "C 0.00 -2.41 -0.01"], "top_of_the_path": ["K -0.01 0.01 0.00", "C -1.03 2.17 0.00", "C -2.44 4.24 0.00", "C -1.19 3.55 0.00", "C 1.39 -1.93 0.00", "C 2.49 -2.80 0.00", "C 2.37 -0.24 0.00", "C 3.67 -0.76 0.00", "C 1.03 2.16 0.00", "C 2.22 1.27 0.00", "C 0.00 4.30 0.00", "C 1.19 3.55 0.00", "C 3.74 -2.16 0.00", "C 3.55 2.05 0.00", "C 2.43 4.24 0.00", "C -4.89 -0.01 0.00", "C -3.67 -0.74 0.00", "C -3.73 -2.15 0.00", "C -2.48 -2.80 0.00", "C -2.40 -0.19 0.00", "C -3.56 2.06 0.00", "C -2.24 1.29 0.00", "C 0.00 -4.10 0.00", "C -1.36 -1.97 0.00", "C 0.01 -2.56 0.00"]}, "run_times": ["relaxation with r²SCAN+rVV10 in our DFT code (2 atoms): 4 s on 8 vCPUs (AMD EPYC).", "starting structures, relaxed by the learned potential PET-MAD-S 1.6 (68 atoms): 57 s on 4 vCPUs (AMD EPYC).", "r²SCAN+rVV10 relaxations in our DFT code, with searches for lower electronic states, 20 runs (68 to 69 atoms): 73 to 236 s each on 16 vCPUs (AMD EPYC).", "a search for resting places and paths, by the learned potential PET-MAD-S 1.6 (69 atoms): 493 s on 8 vCPUs (AMD EPYC).", "r²SCAN+rVV10 climbing elastic band in our DFT code, with a search for lower electronic states at its top (69 atoms): 266 s on 16 vCPUs (AMD EPYC).", "single points in our DFT code, with searches for lower electronic states, by r²SCAN+rVV10, rev-vdW-DF2, RPBE, 4 runs (1 to 69 atoms): 30 to 364 s each on 16 vCPUs (AMD EPYC, Intel Xeon).", "HSE06+rVV10 single point in our DFT code, started from r²SCAN+rVV10's, with searches for lower electronic states, 4 runs (1 to 69 atoms): 16 to 44 s each on one H200.", "single points in our DFT code, with searches for lower electronic states, by r²SCAN+rVV10 (68 atoms): 96 s on 16 vCPUs (AMD EPYC).", "r²SCAN+rVV10 relaxation of the solid metal in our DFT code (1 atoms): 9 s on 8 vCPUs (AMD EPYC)."]}